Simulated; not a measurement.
{"formula": "SrPt4Ge12", "space_group": "Im-3", "property": "pair of antisites", "of": {"defect": "Ge and Pt on each other's sites", "charge": 0}, "method": {"name": "r²SCAN supercell, relaxed in a fixed cell", "program": "dft", "known_error": "It wasn't checked against measurement; in our tests larger cells changed it by up to 0.52 eV, and may change it by more where the two atoms aren't neighbours or leave their sites."}, "notes": ["Two nearby atoms of unlike elements, from among Ge, Pt and Sr, were exchanged in a supercell of 68 atoms that repeats every 12.3 Å, and all atoms were relaxed in the fixed cell.", "The values leave out spin–orbit coupling."], "structure": {"cell": {"a": 8.682}, "sites": [["Sr", "2a", 0, 0, 0], ["Pt", "8c", 0.25, 0.25, 0.25], ["Ge", "24g", 0, 0.1504, 0.3551]], "relaxed_in": "r²SCAN", "starting_structure": "a calculated one from the Materials Cloud three-dimensional crystals database, as copied in the data set Massive Atomic Diversity"}, "values": {"energy_to_exchange_two_nearby_atoms_eV": 1.4}, "ground_state": {"method": "r²SCAN", "program": "dft", "energy_above_hull_meV_per_atom": 21, "magnetic_order": "none"}, "notes_on_the_results": {"notes": ["The cheapest pair is Ge–Pt (2.51 Å), whose exchange takes 1.40 eV.", "The mean distance to the atoms that were nearest to each site goes from 2.54 to 2.55 Å with Pt on Ge's site (3 Ge and 1 Pt, which end at 2.45 to 2.76 Å) and from 2.51 to 2.59 Å with Ge on Pt's site (1 Pt and 5 Ge).", "A learned potential (PET-OMat) gave DFT its first guesses, and found no other low minimum by pushing the atoms around this pair, leaving aside any in which it goes back. Also relaxed: Ge–Sr (3.35 Å), 1.01 eV higher; Pt–Sr (7.20 Å) from a pushed guess, 3.56 eV higher; Pt–Sr (3.76 Å), 3.94 eV higher; Pt–Sr (7.20 Å) from its first guess, 4.21 eV higher. Part of that comparison is only on the relaxation's coarser k-points."]}, "run_times": {"this_property": ["The learned potential PET-OMat, relaxations of a supercell with an antisite pair, 2 runs (68 atoms): 44 s (3 defect positions) and 78 s (1 defect position) on 16 vCPUs (Intel Xeon).", "r²SCAN relaxation in a fixed cell, 7 runs (68 atoms, 16 k-points): from 53 s to 3.7 min (both of those: 7 steps) on 16 vCPUs, summing to 13 min.", "r²SCAN single point, 13 runs: from 29 s (17 atoms, 500 k-points) to 5.0 min (68 atoms, 5×5×5 k-mesh) on 16 vCPUs, summing to 30 min.", "r²SCAN single point (17 atoms, 4×4×4 k-mesh): 6 s on 4 vCPUs (AMD EPYC).", "Together these used 12 vCPU-hours.", "Its runs, timed or not, include those on the perfect crystal."]}}